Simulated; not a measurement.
{"formula": "CaSnO3", "space_group": "I4/mcm", "property": "relaxed structure and formation energy", "method": {"name": "r²SCAN", "program": "dft", "known_error": "On oxides and halides in our tests, it missed measured formation enthalpies by 0.07 eV per atom and volumes by 1% on average. Its competing phases and elements may have used any of our builds. Put on one zero, their energies agreed within 0.13 meV per atom in nine of ten, but about one magnetic run in fifty ended in another state."}, "notes": ["A learned potential took the relaxation's first steps, and DFT finished it. No distortion of lower symmetry was looked for, except any that an order of spins or orbitals brings, so the crystal may be unstable against one.", "The values with spin–orbit coupling rest on a further run, with no atom moved. All the others leave it out.", "The hull is built from a list of measured and predicted phases of these elements, in the same method. Most of those were relaxed by a learned potential and then loosely by DFT, which in a few left the potential's cell as it was.", "A label such as O1 counts that element's sites, in the structure's order.", "The formation energy is relative to fcc Ca, grey Sn and O₂ molecules.", "The gap in r²SCAN is typically 20 to 30% too narrow, by our tests."], "structure": {"cell": {"a": 5.558, "c": 8.111}, "sites": [["Ca", "4b", 0, 0.5, 0.25], ["Sn", "4c", 0, 0, 0], ["O", "4a", 0, 0, 0.25], ["O", "8h", 0.1776, 0.6776, 0]], "relaxed_in": "r²SCAN", "before_relaxation": {"source": "a calculated one from the Open Quantum Materials Database", "space_group": "I4/mcm", "cell": {"a": 5.568, "c": 8.144}, "sites": [["Ca", "4b", 0, 0.5, 0.25], ["Sn", "4c", 0, 0, 0], ["O", "4a", 0, 0, 0.25], ["O", "8h", 0.1743, 0.6743, 0]]}}, "values": {"formation_energy_eV_per_atom": -2.434, "energy_above_hull_meV_per_atom": 66, "cohesive_energy_eV_per_atom": 5.21, "band_gap_eV": 3.11, "gap_is_direct": true, "least_direct_gap_eV": 3.11, "density_g_per_cm3": 5.48, "volume_Å3_per_atom": 12.53, "magnetic_order": "none", "formation_energy_with_spin_orbit_eV_per_atom": -2.429, "band_gap_with_spin_orbit_eV": 3.11, "least_direct_gap_with_spin_orbit_eV": 3.11, "dimensions_of_bonding": 3, "is_polar": false, "nearest_neighbours_Å": {"Sn–O": 2.03, "Ca–O": 2.46}, "neighbours": {"Ca": "8 O (4 at 2.46 and 4 at 2.78 Å) [4 more O at 3.25 Å]", "Sn": "6 O (2 at 2.03 and 4 at 2.05 Å) [SnO₆ octahedron]", "O1": "2 Sn at 2.03 Å (180° apart) and 4 Ca at 2.78 Å", "O2": "2 Sn at 2.05 Å (148° apart) and 2 Ca at 2.46 Å"}, "shortest_distances_of_other_pairs_Å": {"Ca–Sn": 3.44, "Ca–Ca": 3.93, "Sn–Sn": 3.93}, "lowest_mixture_of_other_formulas": [{"formula": "Ca2Sn3O8", "space_group": "C2/m", "share_of_atoms": 0.65, "formation_energy_eV_per_atom": -2.338, "structure_is_from": "the Materials Project"}, {"formula": "Ca2SnO4", "space_group": "Pbam", "share_of_atoms": 0.35, "formation_energy_eV_per_atom": -2.732, "structure_is_from": "the Materials Project"}], "energy_above_that_mixture_meV_per_atom": 42}, "measured": ["Measured on CaSnO3 (orthorhombic perovskite, Pnma): band gap 4.4 eV.", "Measured on CaSnO3 (perovskite type, Pnma): density 5.572 g/cm³ (X-ray cell volume).", "Measured on CaSnO3 (Pnma): optical gap 4.44 eV (at an unstated temperature).", "Measured on CaSnO3 (perovskite, Pnma): optical gap 4.44 eV.", "Measured on CaSnO3 (Pm-3m): volume 10.97 Å³/atom (diffraction)."], "notes_on_the_results": {"notes": ["Through its 8 O, Ca shares edges with 6 Ca and 8 Sn, and corners with 4 Ca. Through its 6 O, Sn shares edges with 8 Ca, and corners with 6 Sn (Sn–O–Sn 148 to 180°).", "The crystal lies 66 meV per atom above another structure of this formula, a measured one (COD 9015404) in space group Pnma. That structure has a formation energy of −2.500 eV per atom and 12.4 Å³ per atom, and is listed with 20 atoms in its primitive cell. On its own mesh of k-points, that structure's gap is 3.2 eV in r²SCAN.", "No moments survive from a start with parallel spins.", "The band gap is direct, at Γ."]}, "run_times": {"relaxation_and_ground_state": ["The learned potential PET-MAD, first guess at the structure, which DFT may not use (10 atoms): 11 s on 4 vCPUs (AMD EPYC).", "r²SCAN single point, 3 runs (10 atoms): from 8 s (75 k-points) to 9 s (7×7×7 k-mesh) on 4 vCPUs (Intel Xeon), summing to 26 s.", "r²SCAN relaxation (10 atoms, 75 k-points, 5 steps): 11 s on 4 vCPUs (Intel Xeon).", "r²SCAN single point with band energies, 2 runs (10 atoms, 75 k-points): 12 s (bands at 24 k-points) and 17 s (bands at 61 k-points) on 4 vCPUs (Intel Xeon).", "r²SCAN+SOC single point with band energies (10 atoms, 75 k-points, bands at 9 k-points): 16 s on 4 vCPUs (Intel Xeon).", "Together these used 6.2 vCPU-minutes."]}}